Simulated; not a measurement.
{"formula": "K3TiCl6", "space_group": "P2_1/c", "property": "magnetic ground state among collinear orders", "method": {"name": "r²SCAN+U+rVV10 (U = 1.4 eV on Ti)", "program": "dft", "known_error": "On oxides and halides with a U in our tests, it told rightly whether a magnet has a net moment or is an antiferromagnet in 158 of 184, missed measured ordered moments by 0.3 μB on average, and gave an order to 10 of 11 that really have none. Its competing phases and elements may have used any of our builds. Put on one zero, their energies agreed within 0.13 meV per atom in nine of ten, but about one magnetic run in fifty ended in another state."}, "notes": ["The moments are spins alone, and a site's is that within a sphere whose radius is about 0.4 of its atom's shortest bond.", "A label such as Ti1 counts that element's sites, in the structure's order.", "In our tests on five chlorides and bromides, the gap in r²SCAN with a U was up to 1.5 eV too narrow.", "A U can give moments to a compound with one d electron that really has none, as it does the metal SrVO₃, and VO₂, whose ions really pair."], "caution": "Some of these results are doubtful; see the notes after them.", "structure": {"cell": {"a": 12.515, "b": 7.498, "c": 11.935, "beta": 107.92}, "sites": [["K", "4e", 0.0949, 0.0509, 0.3571], ["K", "4e", 0.3161, 0.5647, 0.2636], ["K", "4e", 0.3193, 0.0717, 0.1181], ["Ti", "2a", 0, 0, 0], ["Ti", "2d", 0.5, 0, 0.5], ["Cl", "4e", 0.096, 0.2236, 0.6005], ["Cl", "4e", 0.1202, 0.5045, 0.3797], ["Cl", "4e", 0.1298, 0.6829, 0.6511], ["Cl", "4e", 0.3499, 0.2084, 0.3957], ["Cl", "4e", 0.3523, 0.7008, 0.0081], ["Cl", "4e", 0.4987, 0.6354, 0.8112]], "relaxed_in": "r²SCAN+U+rVV10 (U = 1.4 eV on Ti)", "starting_structure": "a calculated one from the Materials Project"}, "values": {"magnetic_order": "ferromagnetic", "kind_of_order_is_decided_in_this_method": false, "net_moment_μB_per_formula_unit": 1.0, "magnetisation_T": 0.044, "site_moments_μB": {"Ti1": 0.82, "Ti2": 0.83}, "list_of_orders": [{"order": "spins opposed in half of the Ti1–Ti1 pairs at 7.05 Å, half of the Ti2–Ti2 pairs at 7.05 Å and all of the Ti1–Ti2 pairs at 7.20 Å", "energy_meV_per_magnetic_atom": -0.1}, {"order": "spins opposed in half of the Ti1–Ti1 pairs at 7.05 Å, half of the Ti2–Ti2 pairs at 7.05 Å and half of the Ti1–Ti2 pairs at 7.20 Å", "energy_meV_per_magnetic_atom": -0.1}, {"order": "spins opposed in all of the Ti1–Ti1 pairs at 7.05 Å, all of the Ti2–Ti2 pairs at 7.05 Å and all of the Ti1–Ti2 pairs at 7.20 Å", "energy_meV_per_magnetic_atom": 0.0}, {"order": "parallel spins", "energy_meV_per_magnetic_atom": 0}]}, "ground_state": {"method": "r²SCAN+U+rVV10", "program": "dft", "energy_above_hull_meV_per_atom": 0}, "notes_on_the_results": {"notes": ["By their coarse meshes of k-points, the list's energies can be several meV off.", "Learned potentials relaxed some other structures of this formula and put them higher, and DFT didn't calculate them, so one may still be lower.", "The magnetic order is undecided, since the lowest states are too close to rank with confidence. One of them has opposed spins and no net moment, and the values are for another. The spins lie 7.0 Å or more apart and hardly couple, so they would be paramagnetic at all but the lowest temperatures.", "This is the lowest state found from 19 collinear starts. The list's distances and energies, per Ti, are from rougher runs with fewer k-points, on the structure relaxed from parallel spins. The differences below zero are too small for those runs to tell, and the lowest had no final run. The gap depends on the order: in r²SCAN+U+rVV10 and on the same k-points, another state, with opposed spins and no net moment, has a gap that is 0.09 eV wider. The list leaves out further states, from 0.0 up.", "The electrons with a U may settle in several states, and this is the lowest that a search found in this cell."]}}